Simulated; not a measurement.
{"formula": "CdSe", "space_group": "P6_3mc", "property": "an insulator's gap by self-consistent GW, with excitons in the screening", "method": {"name": "QSGW with the vertex, starting from the crystal as relaxed in r²SCAN+rVV10", "program": "VASP 6.6.1; our DFT code", "as_run": ["QSGW with the vertex, by VASP on top of our DFT code's G₀W₀, on the structure that r²SCAN+rVV10 relaxed in our DFT code, without spin–orbit coupling or phonons. Starting from HSE06, the levels and orbitals are iterated in both G and the screening, first plainly and then with the attraction between electrons and holes in the screening."], "by_quantity": ["band gap, least direct gap: QSGW with the vertex"], "in_general": "Quasiparticle self-consistent GW, with a vertex that adds the attraction between electrons and holes to its screening, and so removes most of plain QSGW's excess. A like method missed measured gaps by 0.3 eV on average over 101 crystals (Großmann and colleagues, 2025). Spin–orbit coupling and phonons, which both narrow gaps, are left out. Our DFT code calculates the first step and VASP the further cycles. Our own scripts extrapolate the first step in plane waves and k-points, add the cycles' change, corrected for their coarse mesh, and interpolate onto denser bands.", "caveats": ["The vertex's step is from 18 k-points, with 18 filled bands and 30 empty ones. The numerical error is about ±0.13 eV, its largest part from the vertex's bands and cycles."]}, "notes": ["QSGW with the vertex, by VASP on top of our DFT code's G₀W₀, on the structure that r²SCAN+rVV10 relaxed in our DFT code, without spin–orbit coupling or phonons. Starting from HSE06, the levels and orbitals are iterated in both G and the screening, first plainly and then with the attraction between electrons and holes in the screening.", "The attraction between electrons and holes makes the electrons screen more strongly, and that is what narrows the gap."], "structure": {"cell": {"a": 4.317, "c": 7.041}, "sites": [["Cd", "2b", "1/3", "2/3", 0], ["Se", "2b", "1/3", "2/3", 0.3759]], "relaxed_in": "r²SCAN+rVV10", "starting_structure": "a measured one from the Crystallography Open Database"}, "values": {"band_gap_by_QSGW_with_the_vertex_in_eV": 2.05, "least_direct_gap_by_QSGW_with_the_vertex_in_eV": 2.05}, "notes_on_the_results": {"notes": ["Band gap by QSGW with the vertex: 2.05 eV, direct, at Γ.", "Between the two edge states HSE06 gives a gap of 1.58 eV, one step of GW from it gives 2.05, QSGW gives 2.33 and QSGW with the vertex gives 2.05."], "on_the_method": {"uncertainty_of_the_calculation": {"band gap": "0.13 eV"}}}, "run_times": {"this_calculation": ["Our DFT code, G₀W₀@HSE06 quasiparticle energies with their ground state (4 atoms, 75 k-points, 294 bands, 100 eV screening cutoff): 4.0 min on 4 vCPUs (Intel Xeon).", "Our DFT code, G₀W₀@HSE06 quasiparticle energies with their ground state (4 atoms, 144 k-points, 294 bands, 100 eV screening cutoff): 4.2 min on 16 vCPUs (Intel Xeon).", "Our DFT code, G₀W₀@r²SCAN quasiparticle energies with their ground state, 3 runs (4 atoms, 2×2×2 k-mesh): from 8 s (294 bands, 100 eV screening cutoff) to 2.9 min (1,118 bands, 260 eV screening cutoff) on 4 vCPUs (Intel Xeon), summing to 3.7 min.", "Our DFT code, G₀W₀@r²SCAN quasiparticle energies with their ground state (4 atoms, 2×2×2 k-mesh, 2,101 bands, 400 eV screening cutoff): 8.2 min on 16 vCPUs (Intel Xeon).", "Our DFT code, r²SCAN+rVV10 single point with band energies, 2 runs (4 atoms, 108 k-points): 8 s (bands at 22 k-points) and 15 s (bands at 4 k-points) on 4 vCPUs (Intel Xeon)."]}}